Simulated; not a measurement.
{"formula": "Fe2Pt2O7", "space_group": "Fd-3m", "property": "lattice thermal conductivity", "of": {"temperature_K": 600}, "method": {"name": "the phonons' Boltzmann equation with three-phonon, four-phonon and isotope scattering but none by spins, and wave-like tunnelling between branches, on forces from r²SCAN+U", "program": "The DFT code, phono3py 4.13 and FourPhonon 1.3, with our own scripts for the force constants", "known_error": "In our test of r²SCAN near 300 K on 7 crystals with such strongly damped phonons, it was typically a factor of 1.4 from the measured value, and mostly too low. None of those was a metal or a magnet, or held hydrogen."}, "notes": ["The crystal is taken as perfectly ordered, and any mixing of its elements on one kind of site, as in a solid solution, would usually lower the conductivity, and greatly if their masses differ widely.", "The conductivity is a mean over directions, for the perfect lattice as it is at 0 K, whether or not that survives to this temperature.", "The force constants were fitted to the forces in 32 randomly displaced supercells, with Born charges found by perturbation theory with PBEsol+U, on the crystal as relaxed in that, with a U of 3.5 eV on Fe.", "The strongest bonds set the cubic forces' share, which says little of a loosely held atom.", "The carriers' medians are weighted by the heat that each mode carries, and that of the free path needn't be the product of the other two. These medians follow whichever modes still carry the heat, so more scattering can raise them.", "Branches are counted from the lowest at each wavevector.", "The phonons' mesh has 343 wavevectors, and a listed mode's share of the heat is that of all its equivalent wavevectors together. The modes nearest Γ also stand for the longer waves that the mesh misses, so their shares, and those of the lowest frequencies, depend on the mesh.", "Tunnelling between branches is in the conductivity, and is left out of the shares of the heat and of the medians.", "An element's sites are numbered in the order in which the structure lists them.", "The heat capacity and the diffusivity too are the vibrations' alone.", "Wavevectors q are in the reciprocal axes of the conventional cell.", "The values leave out spin–orbit coupling.", "The remaining notes are on the crystal's structure and ground state.", "In our tests on oxides, the gap in r²SCAN with a U missed measured ones by 0.5 eV on average, and was about as often too wide as too narrow.", "r²SCAN+U can choose the wrong magnetic order, or give one to a crystal that really has none."], "caution": "Some of these results are doubtful; see the notes after them.", "values": {"conductivity_W_per_m_K": 3.3, "isotopically_pure_conductivity_W_per_m_K": 3.3, "conductivity_in_100_nm_grains_W_per_m_K": 2.5, "frequency_below_which_heat_is_carried_in_100_nm_grains_cm-1": {"50%": 66, "90%": 241}, "percent_of_heat_by_the_lowest_three_branches_in_100_nm_grains": 75, "lattice_thermal_diffusivity_mm2_per_s": 0.9, "isochoric_heat_capacity_MJ_per_m3_K": 3.64, "heat_carriers": {"median_free_path_nm": 31, "median_speed_km_per_s": 3.7, "median_lifetime_ps": 7.8, "percent_of_heat_capacity_that_carries_half_the_heat": 0.24}, "frequency_below_which_heat_is_carried_cm-1": {"50%": 56, "90%": 172}, "percent_of_heat_by_frequency_cm-1": {"0 to 50": 29, "50 to 100": 51, "100 to 150": 9, "150 to 200": 3, "200 to 250": 2, "250 to 300": 1, "300 to 350": 1, "350 to 400": 1, "over 400": 4}, "percent_of_heat_by_branch": {"1": 24, "2": 38, "3": 21, "4": 1, "5": 1, "6": 1, "7 to 66": 14}, "modes_that_carry_the_most_heat": [{"branch": 1, "at": "q = (1/7, 1/7, 1/7)", "equivalent_wavevectors": 8, "frequency_cm-1": 32, "speed_km_per_s": 3.8, "lifetime_ps": 28, "percent_of_heat": 11.9}, {"branch": 2, "at": "q = (1/7, 1/7, 1/7)", "equivalent_wavevectors": 8, "frequency_cm-1": 32, "speed_km_per_s": 3.8, "lifetime_ps": 28, "percent_of_heat": 11.9}, {"branch": 2, "at": "q = (2/7, 2/7, 0)", "equivalent_wavevectors": 12, "frequency_cm-1": 55, "speed_km_per_s": 3.8, "lifetime_ps": 21, "percent_of_heat": 10.4}, {"branch": 3, "at": "q = (2/7, 0, 0)", "equivalent_wavevectors": 6, "frequency_cm-1": 66, "speed_km_per_s": 6.5, "lifetime_ps": 10, "percent_of_heat": 9.1}, {"branch": 3, "at": "q = (1/7, 1/7, 1/7)", "equivalent_wavevectors": 8, "frequency_cm-1": 53, "speed_km_per_s": 6.0, "lifetime_ps": 5.2, "percent_of_heat": 5.8}, {"branch": 2, "at": "q = (3/7, 3/7, 1/7)", "equivalent_wavevectors": 24, "frequency_cm-1": 82, "speed_km_per_s": 3.4, "lifetime_ps": 6.8, "percent_of_heat": 4.5}, {"branch": 2, "at": "q = (3/7, 1/7, 1/7)", "equivalent_wavevectors": 24, "frequency_cm-1": 56, "speed_km_per_s": 3.5, "lifetime_ps": 4.1, "percent_of_heat": 3.1}, {"branch": 3, "at": "q = (2/7, 2/7, 0)", "equivalent_wavevectors": 12, "frequency_cm-1": 86, "speed_km_per_s": 5.8, "lifetime_ps": 2.5, "percent_of_heat": 3.0}], "heat_capacity_weighted_anharmonic_linewidth_percent_of_frequency": 7.9, "cubic_forces_at_classical_thermal_displacements_percent_of_harmonic": 16, "four_phonon_percent_of_heat_carrying_phonons_scattering": 14, "tunnelling_percent_of_conductivity": 23}, "structure": {"origin_choice": 2, "cell": {"a": 9.713}, "sites": [["Fe", "16c", 0, 0, 0], ["Pt", "16d", 0.5, 0.5, 0.5], ["O", "8a", 0.125, 0.125, 0.125], ["O", "48f", 0.3978, 0.125, 0.125]], "relaxed_in": "r²SCAN+U (U = 2.5 eV on Fe)", "starting_structure": "a calculated one from the Alexandria database"}, "ground_state": {"method": "r²SCAN+U", "program": "dft", "energy_above_hull_meV_per_atom": 54, "magnetic_order": "antiferromagnetic"}, "notes_on_the_results": {"notes": ["The forces are those of the antiferromagnetic state that was calculated, at 0 K. Its spins then have less symmetry than the crystal, so the fit averages the force constants over their domains, and misses the harmonic forces by 1.7%. Heat that the spins carry is left out, and so is their scattering of phonons. That scattering would lower the lattice's part, above all where the spins are disordered. In our test at 300 K, MnF₂, MnO and MnTe, and NiO and Fe₂O₃ with a U, came out at 0.7 to 1.4 times their measured conductivities, but Cr₂O₃ at 3.4 times.", "The conductivity would be 17% higher without four-phonon scattering, and unchanged in the relaxation-time approximation.", "Our own correction for the longest sound waves, which phono3py's mesh samples poorly, gives 16% of the conductivity.", "The grains' walls are taken to scatter every phonon. The conductivity in grains includes 0.75 W/(m K) of tunnelling, which was calculated again with the walls' scattering added to the modes' widths.", "Tunnelling isn't calculated again for the mean values without four-phonon scattering and with one isotope of each element, but is held at 0.75 W/(m K).", "By the fitted force constants, the lowest optical mode at Γ is 102 cm⁻¹, with 100% of its kinetic energy on Fe; and the lowest mode of the waves that double the cell, at X, is 68 cm⁻¹, with 48% of its kinetic energy on Pt, 33% on O (32% on O2) and 19% on Fe. A mode can be low because its atoms are heavy, so these shares needn't show which atom is held most loosely.", "At 600 K its phonons are strongly damped. Heat then also shifts their frequencies, which is left out, and can change the value by a third or more.", "A separate calculation of its harmonic spectrum, by frozen waves, found no imaginary mode at its own wavevectors."]}, "run_times": {"this_property": ["Drawing of randomly displaced supercells: 2 s on 4 vCPUs (AMD EPYC).", "r²SCAN+U single point, 36 runs (spin-polarised): from 16 s (66 atoms, 12 k-points) to 1.7 min (110 atoms, 16 k-points) on 16 vCPUs, summing to 31 min.", "PBEsol+U single point (22 atoms, 75 k-points, spin-polarised): 19 s on 4 vCPUs (AMD EPYC).", "PBEsol+U single point (22 atoms, 200 k-points, spin-polarised): 12 s on 16 vCPUs (AMD EPYC).", "PBEsol+U relaxation (22 atoms, 75 k-points, spin-polarised, 5 steps): 14 s on 16 vCPUs (AMD EPYC).", "PBEsol+U single point with band energies, 2 runs (22 atoms, 200 k-points, spin-polarised): 9 s (bands at 4 k-points) and 18 s (bands at 51 k-points) on 16 vCPUs (AMD EPYC).", "PBEsol+U DFPT permittivity and Born charges with their ground state (22 atoms, 5×5×5 k-mesh, further k-points of its own for the field's response, spin-polarised): 76 s on 16 vCPUs (AMD EPYC).", "phono3py and FourPhonon, phonon Boltzmann transport with three-phonon scattering and randomly sampled four-phonon processes, after a fit of force constants to given forces (22 atoms, 343 three-phonon q-points): 79 s on 16 vCPUs (Intel Xeon).", "Together these used 9.2 vCPU-hours."]}}